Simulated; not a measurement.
{"formula": "TiNbGe", "space_group": "I4/mmm", "property": "optical response and colour of a metal", "method": {"name": "r²SCAN", "program": "dft", "known_error": "In our tests on 21 metals, its reflectance near 633 nm missed the measured one by 4 percentage points in the median, but by 19 to 28 in copper, TiN and AuAl₂, and in an earlier test by 38 in VN."}, "notes": ["The spectrum is that of independent particles, without local fields or spin–orbit coupling. The free electrons' damping isn't calculated, but taken as 0.1 eV. The transitions between bands are smeared by 0.1 eV, and their lifetimes, which would smooth peaks and dips, are left out.", "A reflectance is a flat surface's at normal incidence, and the colour is that of its mirror reflection in daylight. They and ε are means over polarisations. The film is free-standing and has that mean ε, and the sunlight is AM1.5G. The sphere is far smaller than the wavelength, and a value for a range is a mean over photon energy. The dip is the lowest clear local minimum from 390 to 750 nm, and its place is only rough.", "The lowest plasmon is taken as the first energy at which ε₁ rises through zero with an ε₂ under 2, or under 5 if that zero is sharp. The strongest peak of energy loss can lie far higher. Over 8 eV ε₁ often grazes zero, so the plasmon can be many eV wide, and another zero could have counted. Its energy hasn't been tested against measurement."], "values": {"unscreened_plasma_energy_of_free_electrons_eV": 4.22, "least_unscreened_plasma_energy_over_polarisations_eV": 3.59, "polarisation_of_plasmon_and_onset": "across c", "lowest_plasmon_eV": 18.23, "interband_onset_eV": null, "reflectance_percent": {"450 nm": 44, "550 nm": 54, "633 nm": 59, "650 nm": 60}, "permittivity_at_633_nm": {"ε1": -4.0, "ε2": 21}, "dip_in_reflectance": {"wavelength_nm": 440, "reflectance_percent": 43}, "interband_ε2": {"0.5 eV": 58, "0.75 eV": 51, "1 eV": 40, "1.25 eV": 32, "1.5 eV": 32, "2 eV": 20, "3 eV": 14, "5 eV": 9.8}, "plasmonic_quality_−ε1/ε2_at_633_nm": 0.19, "colour_CIELAB": {"L*": 78, "a*": 0, "b*": 9, "C*": 9}, "sunlight_absorbed_by_an_opaque_piece_percent": 41, "daylight_through_a_10_nm_film_percent": 25, "width_of_hyperbolic_range_eV": 0.0, "absorption_of_a_small_sphere_in_water_um2_per_um3": {"400 to 700 nm": 15, "700 to 1350 nm": 4.4}, "mean_interband_ε2_from_800_to_2500_nm": 42}, "structure": {"cell": {"a": 3.775, "c": 14.279}, "sites": [["Ti", "4e", 0, 0, 0.1742], ["Nb", "4c", 0, 0.5, 0], ["Ge", "4e", 0, 0, 0.3566]], "relaxed_in": "r²SCAN", "starting_structure": "a calculated one from the Alexandria database"}, "ground_state": {"method": "r²SCAN", "program": "dft", "energy_above_hull_meV_per_atom": 46, "magnetic_order": "none"}, "notes_on_the_results": {"notes": ["The free electrons' plasma energy is 4.22 eV (4.5 across c and 3.6 along c). The plasmon is given for light polarised across c, where the crystal conducts best. That polarisation's ε₁ first rises through zero at 2.45 eV, but with an ε₂ of 14 that is too damped to count as a plasmon. The lowest zero that is sharp, or has little loss, is the plasmon at 18.23 eV.", "Up to 8 eV, the mean ε₂ of the transitions between bands has a local peak of 16 at 3.2 eV. For light polarised across c, the ε₂ of the transitions between bands is already over 1 at 0.3 eV, the lowest energy that is looked at, so no onset is given. A clear window, in which it stays under 1 just above the plasmon, is looked for only where the plasmon lies under 5 eV.", "At 633 nm, by axis, ε is −6.4 + 20i across c and 0.98 + 22i along c. Depending on the polarisation, it reflects 61% across c and 54% along c, a contrast of 6 points by the unrounded values.", "The absorption of a small sphere of it in water has no strong, clear peak between 0.5 and 5 eV, but rises to 49 μm² per μm³ by 5 eV. The sphere's plasmon needs ε₁ near −3.5 and a small ε₂.", "From 0.59 eV to 1.53 eV, ε₁ is negative for one polarisation and positive for another, and that is the widest of several such stretches. But to count as hyperbolic it has to be larger in size than ε₂ in both, and no such range is 0.05 eV wide. Within that stretch it comes nearest at 0.80 eV, where ε is −18 + 59i across c and 13 + 41i along c.", "The remaining notes are on the crystal's structure and ground state.", "The crystal lies 46 meV per atom above another structure of this formula, one from OQMD in space group P-62m."]}, "run_times": {"this_property": ["r²SCAN single point with independent-particle optics (6 atoms, 576 k-points, 91 bands, k·p interpolation between the k-points): 79 s on 4 vCPUs (Intel Xeon)."]}}